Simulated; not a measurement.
{"formula": "Rb2MoO4", "space_group": "Pnma", "property": "spin–orbit splittings at the band edges", "method": {"name": "r²SCAN with spin–orbit coupling", "program": "dft", "known_error": "In our tests on 11 semiconductors with no atom heavier than tellurium, r²SCAN's split-off energies were typically 5% under the measured ones (in Carrier and Wei, arXiv:cond-mat/0403409), while its gaps are usually too narrow, and its spin splittings have had only one test against measurement (Sakano et al., arXiv:1205.3005)."}, "notes": ["The bands, and so the gap, were made self-consistent with spin–orbit coupling, with no atom moved.", "The crystal has an inversion, which with time reversal keeps every level twofold, so no band's spins are split.", "The remaining notes are on the crystal's structure and ground state.", "A real form can lie above another if it is made at high pressure or temperature. DFT can also misrank two forms, as r²SCAN puts rutile above anatase, and hcp Co above bcc.", "In a wide-gap oxide of Ti, V, Nb, Ta, Mo or W, the gap in r²SCAN is typically 0 to 15% below the measured edge of absorption, by our tests."], "caution": "The crystal's structure or ground state is in some doubt; see the notes after the results.", "values": {"r²SCAN_gap_without_the_coupling_eV": 5.04, "r²SCAN_gap_with_the_coupling_eV": 5.04, "valence_top_at": "Γ", "conduction_bottom_at": "Γ", "valence_spin_splitting_meV": 0, "valence_spin_splitting_coefficient_α_eV_Å": 0, "conduction_spin_splitting_meV": 0, "conduction_spin_splitting_coefficient_α_eV_Å": 0}, "structure": {"cell": {"a": 8.115, "b": 6.341, "c": 11.11}, "sites": [["Rb", "4c", 0.0006, 0.25, 0.2078], ["Rb", "4c", 0.3364, 0.25, 0.925], ["Mo", "4c", 0.282, 0.25, 0.5806], ["O", "4c", 0.1892, 0.25, 0.4357], ["O", "4c", 0.4985, 0.25, 0.5678], ["O", "8d", 0.2154, 0.0222, 0.6586]], "relaxed_in": "r²SCAN", "starting_structure": "a calculated one from the Materials Project"}, "ground_state": {"method": "r²SCAN", "program": "dft", "energy_above_hull_meV_per_atom": 7, "magnetic_order": "none"}, "notes_on_the_results": {"notes": ["Without the coupling, neither edge is a threefold level that lies clear of the other bands, so no split-off energy is given.", "The remaining notes are on the crystal's structure and ground state.", "The crystal lies 7 meV per atom above another structure of this formula, a measured one (COD 2107023) in space group C2/m."]}, "run_times": {"this_property": ["r²SCAN+SOC single point with band energies (28 atoms, 18 k-points, with a search for the band edges over many further k-points): 26 s on 16 vCPUs (AMD EPYC)."]}}